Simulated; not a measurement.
{"formula": "Ca2RuO4", "space_group": "Pbca", "property": "refractive index and optical absorption", "method": {"name": "r²SCAN by independent particles, moved to HSE06's gap, without excitons, local fields, phonons or spin–orbit coupling", "program": "dft", "known_error": "We have no test on magnets, and in our tests on 54 other crystals with direct gaps over 1.2 eV, it missed the refractive index measured below the gap by 3% on average."}, "notes": ["The onsets share the error of HSE06's gap. In our one test on a magnet of a 4d or 5d metal HSE06's gap was about 2 eV wider than the measured one, and in 44 magnetic insulators of 3d metals it missed by 0.7 eV on average.", "Coordinates of k are in the reciprocal axes of the conventional cell.", "The remaining notes are on the crystal's structure and ground state.", "r²SCAN can choose the wrong magnetic order, or give one to a crystal that really has none."], "caution": "Some of these results are doubtful; see the notes after them.", "structure": {"cell": {"a": 5.356, "b": 5.728, "c": 11.631}, "sites": [["Ca", "8c", -0.0004, 0.0675, 0.3532], ["Ru", "4a", 0, 0, 0], ["O", "8c", 0.0754, 0.0248, 0.8357], ["O", "8c", 0.1897, 0.1965, 0.5295]], "relaxed_in": "r²SCAN", "starting_structure": "a measured one from the Crystallography Open Database"}, "values": {"refractive_index_at_long_wavelengths": 2.39, "electronic_permittivity": 5.72, "refractive_index_at_589_nm": 3.26, "refractive_index_at_589_nm_by_polarisation": {"along a": 3.58, "along b": 3.64, "along c": 2.44}, "birefringence_at_long_wavelengths": 0.247, "birefringence_at_589_nm": 1.202, "abbe_number": null, "onset_of_direct_absorption_at_1_per_μm_eV": 2.09, "onset_above_band_gap_eV": 0.06, "onset_of_direct_absorption_at_10_per_μm_eV": 2.15, "direct_absorption_at_589_nm_per_μm": 3.9, "efficiency_of_an_ideal_solar_cell_0.5_μm_thick_by_direct_absorption_percent": 18.5}, "ground_state": {"method": "r²SCAN", "program": "dft", "energy_above_hull_meV_per_atom": 21, "magnetic_order": "antiferromagnetic"}, "notes_on_the_results": {"notes": ["Every transition is moved up by 1.49 eV, which makes the least direct gap 2.09 eV, as in HSE06. The band gap in HSE06 is 2.02 eV, and without phonons nothing is absorbed between the two.", "The transition across r²SCAN's least direct gap, at a point near k = (0.28, 0.06, 0.02), is weak: its Kane energy 2|p|²/m is 0.03 eV, as a mean over polarisations (0.10 along a, 0.00 along b and 0.00 along c). No transition at that point up to 3.0 eV higher has a mean Kane energy of 1 eV. But absorption is strong just above that gap, so the transition across the least direct gap doesn't describe the edge.", "The polarisations' onsets lie close together: their spread, from where one reaches 1 per μm to where all do, is 0.07 eV.", "Up to 9 eV, the mean ε₂, smoothed, has 5 peaks, of which the lowest in energy and the most prominent are 5.4 at 2.3 eV, 7.1 at 3.4 eV, 6.0 at 4.9 eV and 5.6 at 8.2 eV.", "Light of 589 nm lies above the direct gap, so the index there is the real part of a complex one, which we haven't tested and which can change fast with the wavelength. The mean index doesn't rise from 656 nm to 486, where it is 2.74 and 1.97, so it has no Abbe number.", "Sunlight (AM1.5G) offers 14.0 mA/cm² above the band gap of 2.02 eV, of which a film 500 nm thick on a mirror, with no reflection at its front, absorbs 11.7. With only the radiative loss of a perfect absorber with that gap, a film's efficiency would be 18.5%. That is as uncertain as the absorption near the edge.", "The shift exceeds the gap that it corrects, so the strength of the absorption near the edge is uncertain. Where that absorption is strong, the index is uncertain too, even at long wavelengths. In a magnet one shift for all transitions is crude, and those within an ion's own shell, which colour many such crystals, are missing.", "HSE06 can hold up moments and open a false gap in a compound of a 4d or 5d metal that is really a metal, as many ruthenates and molybdates are.", "The remaining notes are on the crystal's structure and ground state.", "Without a U, the gap in r²SCAN of a compound with moments on an open d shell can be several times too narrow.", "The ground state leaves out spin–orbit coupling, which is strong on Ru, and can change or remove the moments, and with them the order and any gap."]}, "run_times": {"this_property": ["HSE06 single point with band energies (28 atoms, 24 k-points, bands at 5 k-points, spin-polarised): 11 min on 16 vCPUs (AMD EPYC).", "r²SCAN single point with independent-particle optics, 2 runs (28 atoms, 320 k-points, spin-polarised): 2.2 min (1 k-point for the optics, 96 empty bands) and 39 min (139 empty bands) on 16 vCPUs (AMD EPYC).", "Together these used 14 vCPU-hours."]}}